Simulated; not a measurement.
{"defect": "interstitial O", "place": "3.0 Å into the orthorhombic Hf₀.₅Zr₀.₅O₂ from interface 2, orthorhombic Hf₀.₅Zr₀.₅O₂(100) over amorphous SiO₂", "stack": "orthorhombic Hf₀.₅Zr₀.₅O₂(100) on amorphous SiO₂", "series": ["interstitial O in a stack of orthorhombic Hf₀.₅Zr₀.₅O₂(100) on amorphous SiO₂, by its depth at interface 2, orthorhombic Hf₀.₅Zr₀.₅O₂(100) over amorphous SiO₂"], "model": "The clean cell has 261 atoms and is 11.3 × 11.3 Å in the plane. It repeats 13 Å of orthorhombic Hf₀.₅Zr₀.₅O₂ and 13 Å of amorphous SiO₂, with no vacuum. The periodic stack has 13 Å of orthorhombic Hf₀.₅Zr₀.₅O₂(100), at its own lattice, and 13 Å of amorphous SiO₂, with two abrupt interfaces and no hydrogen. The crystal's longest axis is normal to the interfaces, so it is polarised along them, and not across them. The glass was melted and quenched between the crystal's faces, with springs to keep the crystal whole, on the learned potential NEP89, and then annealed on the learned potential PET-MAD, while a restraint kept the layers from polarising along the normal. This one was chosen from 8 that r²SCAN relaxed, by their energies, gaps, built-in fields and odd coordinations. It was made with Hf, of which Zr then replaced half, in an ordered pattern. r²SCAN aged it by keeping whichever of 252 local disturbances lowered it, and relaxed its atoms and its period. It is one model of many possible local structures.", "method": "Plane-wave PAW DFT in our DFT code, with waves that fade out about a cutoff of 510 eV and end at 561, the one k-point (¼, ¼, ¼) and 0.01 eV of Gaussian smearing. The meta-GGA r²SCAN and the screened hybrid HSE06 each relaxed all the atoms, at a fixed lattice. The learned potential PET-MAD, which knows no charge, relaxed 105 starts near this site and proposed 32 forms. Rough neutral single points, and then the relaxed states' orbitals, suggested which charges could be stable with the Fermi level between about -0.3 and 5.8 eV on HSE06's scale below. No charge past ±4 was tried, nor past ±2 in a cell that differs from the clean one only by an O atom or an added H. r²SCAN relaxed the likeliest forms, and some that were built by rule, with the charge +2, +1, 0, −1 or −2. In each charge that it held, it also relaxed any new form among the lowest two that another learned potential found from those forms and 32 or more distortions. That search had two rounds, whose starts and forms are counted together, repeats included. The second had more and other distortions, and handed up to twice as many forms to r²SCAN. HSE06 relaxed the lowest of them and further starts, with the charge +2, +1, 0, −1 or −2. Each charge's lowest state was then solved again, in every functional, with a free spin and a search for lower electronic states. A charge counts only if it stays at the defect. Its periodic images are removed by this study's own solution of Komsa and Pasquarello's model, with a Gaussian charge and a fitted dipole between layers of calculated permittivity, lined up at the far atoms. As a check, HSE06 relaxed each state again in a cell of twice the area, without that search. A layer's band edges are calculated apart, in the same functional on a k-mesh, and lined up by the potential at its inner atoms. They are the bulk material's, and lack a thin layer's confinement, though a monolayer's are those of the lone sheet. A crystal's have r²SCAN's shift from spin–orbit coupling, which nothing else has, and a glass's lie in the tails of its bands. No energy has vibrations or temperature.", "known_errors": "Against 10 measured levels of dangling bonds at Si and SiC under SiO₂, HSE06 was 0.58 eV off on average (28% of the gap). That failed our check, as it did no better between like cases than predicting no change. On Si its +1/0 levels were on average 0.31 eV too low (28%), and its 0/−1 levels 0.13 eV too high (12%). On SiC those of a C adatom over a second-layer C, which may not be the measured centre, were 2.01 eV too high (62%). Against 46 measured levels of main-group defects in bulk crystals, placed in the middle of such stacks' channels, HSE06 gave a value for 43, and was 0.13 eV off on average (7% of the gap). That missed our marks, but beat predicting no change between like cases. Against 24 measured levels of transition metals placed likewise, HSE06 was 0.18 eV off on average (13% of the gap). That passed our check. Against 9 measured levels in insulators, which are less surely assigned, HSE06 gave a value for 7, and was 0.54 eV off on average (8% of the insulator's calculated gap), mostly too low. That missed our marks, but beat predicting no change between like cases. Against 36 measured valence offsets at insulators, HSE06 was 0.73 eV off on average (36% of their size), mostly too low. That missed our marks, but beat predicting no change between like cases. HSE06's isotropic hyperfine couplings were a median of 22% from 9 measured ones. That missed our marks, but beat predicting no change between like cases. A 4×4 k-mesh moved r²SCAN's formation energies of seven defects by up to 0.03 eV (about 1%) in a stack on Si that is 12 Å wide, and a Si vacancy's by 0.18 eV (about 5%) in one of 11 Å. The search for forms had one round unless the method says two, and it can miss a lower one, above all in a glass. After one round, a harder search put some charge over 0.1 eV lower in r²SCAN in 18 of 70 random defects, by 0.55 eV on average (19% of those formation energies) and up to 1.3. After two, a third round did so in 8 of 50 others, by 0.47 eV on average (23% of those formation energies) and up to 1.0. A state with fewer than two unpaired electrons had our DFT code's light search for lower electronic states, and its standard one lowered none of 180 such states. In 139 defects, VASP's r²SCAN levels on the same structures differed by 0.02 eV on average (0.8% of the first layer's HSE06 gap).", "notes": ["In HSE06's charge +1 the stack has rebonded well beyond the defect, and an atom over 5 Å away has moved by over 1 Å. Its energy and levels include that rearrangement.", "In HSE06's charge +1, 0, −1 and −2 the added atom has displaced one of the stack's own, which leaves O87 or O56 as the interstitial. ", "In charge +1 it lies 1.7 Å into the orthorhombic Hf₀.₅Zr₀.₅O₂ from interface 2, orthorhombic Hf₀.₅Zr₀.₅O₂(100) over amorphous SiO₂.", "In charge −1 it lies 4.4 Å into the orthorhombic Hf₀.₅Zr₀.₅O₂ from interface 1, orthorhombic Hf₀.₅Zr₀.₅O₂(100) under amorphous SiO₂.", "In charge −2 it lies 4.2 Å into the orthorhombic Hf₀.₅Zr₀.₅O₂ from interface 1, orthorhombic Hf₀.₅Zr₀.₅O₂(100) under amorphous SiO₂."], "conventions": "Edges, levels and orbitals count from each functional's own valence edge of orthorhombic Hf₀.₅Zr₀.₅O₂, where that layer comes nearest to the defect. A formation energy has the Fermi level there, and exchanges atoms with O₂ molecules. Atoms keep their numbers in the clean stack. The near atoms' places count from the defect's centre, with z across the layers. Each is at its periodic image nearest that, so a bond may cross the cell's edge. An IAO charge is an atom's charge in our DFT code's intrinsic atomic orbitals. A distortion includes any shift of whole layers against each other, which so small a cell can exaggerate.", "band_edges_eV": {"HSE06": {"orthorhombic Hf₀.₅Zr₀.₅O₂": {"valence": 0.0, "conduction": 5.57}, "amorphous SiO₂": {"valence": -0.39, "conduction": 7.08}}, "HISS": {"orthorhombic Hf₀.₅Zr₀.₅O₂": {"valence": 0.0, "conduction": 6.44}, "amorphous SiO₂": {"valence": -0.41, "conduction": 8.13}}, "TASK": {"orthorhombic Hf₀.₅Zr₀.₅O₂": {"valence": 0.0, "conduction": 5.2}, "amorphous SiO₂": {"valence": -0.37, "conduction": 8.13}}, "r²SCAN": {"orthorhombic Hf₀.₅Zr₀.₅O₂": {"valence": 0.0, "conduction": 4.45}, "amorphous SiO₂": {"valence": -0.28, "conduction": 6.08}}, "G₀W₀ from HSE06, in the bulk crystal, on HSE06's scale, with no like correction to the defect's levels": {"known_error": "G₀W₀'s edges aren't shown to be better than the hybrids'. It has no vertex terms or vibrations, its gap of Si is 1.41 eV, or 26% over the 1.12 measured at room temperature, and a start from r²SCAN made seven crystals' gaps 6 to 15% narrower.", "orthorhombic Hf₀.₅Zr₀.₅O₂": {"valence": -0.77, "conduction": 5.62}}}, "lowest held charges as the Fermi level rises through the gap of orthorhombic Hf₀.₅Zr₀.₅O₂": {"HSE06": ["+1", "0", "−2"], "HISS": ["+1", "0", "−2"], "TASK": ["+1", "0", "−2"], "r²SCAN": ["+1", "0", "−2"]}, "charge_transition_levels": [{"charges": "+1/0", "eV": {"HSE06": 1.43, "HISS": 1.87, "TASK": 1.16, "r²SCAN": 0.74}, "against orthorhombic Hf₀.₅Zr₀.₅O₂": {"in the gap": ["HSE06", "HISS", "TASK", "r²SCAN"]}, "in_HSE06": {"both_charges_can_be_the_lowest": true, "mass_weighted_distortion_angstrom_root_u": 14.2, "note": "The two charges differ in their bonds, so the distortion and any relaxation energy include that rebonding, which may have a barrier.", "from the edges of orthorhombic Hf₀.₅Zr₀.₅O₂, eV": {"over_valence": 1.43, "under_conduction": 4.13}, "from the edges of amorphous SiO₂, eV": {"over_valence": 1.82, "under_conduction": 5.65}, "eV in a cell of twice the area": 1.36}}, {"charges": "0/−1", "eV": {"HSE06": 3.06, "HISS": 3.73, "TASK": 2.09, "r²SCAN": 2.06}, "against orthorhombic Hf₀.₅Zr₀.₅O₂": {"in the gap": ["HSE06", "HISS", "TASK", "r²SCAN"]}, "in_HSE06": {"both_charges_can_be_the_lowest": false, "mass_weighted_distortion_angstrom_root_u": 18.9, "note": "The two charges differ in their bonds, so the distortion and any relaxation energy include that rebonding, which may have a barrier.", "from the edges of orthorhombic Hf₀.₅Zr₀.₅O₂, eV": {"over_valence": 3.06, "under_conduction": 2.51}, "from the edges of amorphous SiO₂, eV": {"over_valence": 3.45, "under_conduction": 4.03}, "at the fixed atoms of charge −1": {"vertical_level_eV": 0.07, "relaxation_energy_eV": 2.99}, "eV in a cell of twice the area": 3.05}}, {"charges": "0/−2", "eV": {"HSE06": 2.41, "HISS": 3.01, "TASK": 1.62, "r²SCAN": 1.58}, "against orthorhombic Hf₀.₅Zr₀.₅O₂": {"in the gap": ["HSE06", "HISS", "TASK", "r²SCAN"]}, "in_HSE06": {"both_charges_can_be_the_lowest": true, "mass_weighted_distortion_angstrom_root_u": 19.5, "note": "The two charges differ in their bonds, so the distortion and any relaxation energy include that rebonding, which may have a barrier.", "from the edges of orthorhombic Hf₀.₅Zr₀.₅O₂, eV": {"over_valence": 2.41, "under_conduction": 3.16}, "from the edges of amorphous SiO₂, eV": {"over_valence": 2.8, "under_conduction": 4.67}, "eV in a cell of twice the area": 2.41}}, {"charges": "−1/−2", "eV": {"HSE06": 1.76, "HISS": 2.3, "TASK": 1.15, "r²SCAN": 1.1}, "against orthorhombic Hf₀.₅Zr₀.₅O₂": {"in the gap": ["HSE06", "HISS", "TASK", "r²SCAN"]}, "in_HSE06": {"both_charges_can_be_the_lowest": false, "mass_weighted_distortion_angstrom_root_u": 4.9, "note": "The two charges differ in their bonds, so the distortion and any relaxation energy include that rebonding, which may have a barrier.", "from the edges of orthorhombic Hf₀.₅Zr₀.₅O₂, eV": {"over_valence": 1.76, "under_conduction": 3.8}, "from the edges of amorphous SiO₂, eV": {"over_valence": 2.15, "under_conduction": 5.32}, "at the fixed atoms of charge −1": {"vertical_level_eV": 3.59, "relaxation_energy_eV": 1.82}, "at the fixed atoms of charge −2": {"vertical_level_eV": 0.24, "relaxation_energy_eV": 1.52}, "eV in a cell of twice the area": 1.76}}], "U = E(q+1) + E(q−1) − 2E(q), in eV, by q": {"0": {"HSE06": 1.62, "HISS": 1.85, "TASK": 0.93, "r²SCAN": 1.32}, "−1": {"HSE06": -1.29, "HISS": -1.43, "TASK": -0.93, "r²SCAN": -0.96}}, "charge_states": [{"charge": "+1", "formation_energy_eV": {"HSE06": -0.14, "HISS": -0.63, "r²SCAN": 0.38}, "in_HSE06": {"net_spin_moment_mu_B": 1, "atoms": [{"atom": "O262", "bonds_angstrom": {"Zr13": 2.022, "Hf19": 2.144, "Zr24": 2.182}, "bond_angles_degrees": [104.2, 126.3, 127.6], "iao_charge": -0.81}, {"atom": "O87", "bonds_angstrom": {"O91": 1.31, "Hf9": 2.342, "Zr4": 2.508}, "bond_angles_degrees": [110.3, 112.5, 137.1], "iao_charge": -0.12, "iao_charge_in_the_clean_stack": -0.8}, {"atom": "O91", "bonds_angstrom": {"O87": 1.31, "Hf20": 2.215, "Zr13": 2.428}, "bond_angles_degrees": [104.9, 117.6, 119.1], "iao_charge": -0.3, "iao_charge_in_the_clean_stack": -0.78}, {"atom": "Zr4", "bonds_angstrom": {"O122": 2.027, "O208": 2.028, "O109": 2.145, "O200": 2.16, "O143": 2.18, "O113": 2.234, "O87": 2.508}, "iao_charge": 1.64, "iao_charge_in_the_clean_stack": 1.66}, {"atom": "O248", "bonds_angstrom": {"Si170": 1.614, "Hf9": 2.111, "Zr5": 2.236}, "bond_angles_degrees": [97.0, 102.3, 160.6], "iao_charge": -0.84, "iao_charge_in_the_clean_stack": -0.85}, {"atom": "Hf9", "bonds_angstrom": {"O230": 1.987, "O123": 2.056, "O248": 2.111, "O188": 2.169, "O139": 2.224, "O102": 2.25, "O87": 2.342}, "iao_charge": 1.61, "iao_charge_in_the_clean_stack": 1.64}, {"atom": "O112", "bonds_angstrom": {"Zr2": 1.93, "Hf18": 2.099, "Zr13": 2.145}, "bond_angles_degrees": [109.0, 114.7, 120.1], "iao_charge": -0.73, "iao_charge_in_the_clean_stack": -0.77}, {"atom": "Zr13", "bonds_angstrom": {"O262": 2.022, "O110": 2.031, "O72": 2.088, "O112": 2.145, "O64": 2.169, "O122": 2.181, "O91": 2.428}, "iao_charge": 1.59, "iao_charge_in_the_clean_stack": 1.6}], "new_bonds_angstrom": {"Zr4–O87": 2.51, "Zr5–O248": 2.24, "Hf9–O87": 2.34, "Zr13–O262": 2.02, "Hf19–O262": 2.14, "Zr24–O262": 2.18, "O87–O91": 1.31}, "broken_bonds_angstrom": {"Zr4–O248": 3.62, "Hf9–O91": 3.09, "Hf9–O112": 3.3, "Zr13–O87": 3.04, "Hf19–O87": 5.2, "Zr24–O87": 5.19}, "largest_move_of_a_host_atom_angstrom": {"within 5 Å": 3.75, "beyond": 1.38}, "hirshfeld_spins": {"O87": 0.58, "O91": 0.27}, "hyperfine_couplings_MHz": [{"atom": "O87", "isotope": "O-17", "isotropic": -61.2, "principal_values": [-284.1, 48.9, 51.8]}, {"atom": "O91", "isotope": "O-17", "isotropic": -23.3, "principal_values": [-127.4, 26.6, 30.8]}, {"atom": "O248", "isotope": "O-17", "isotropic": -12.6, "principal_values": [-29.6, -4.2, -4.0]}, {"atom": "Hf20", "isotope": "Hf-177", "isotropic": 15.3, "principal_values": [12.1, 12.2, 21.7]}], "included_correction_for_periodic_images_eV": 0.0, "near_atoms_angstrom": {"O262": [-0.1, -0.01, -0.04], "Zr13": [1.2, -1.37, -0.76], "Hf19": [-0.19, 2.08, -0.5], "Zr24": [-1.32, -0.21, 1.76], "O68": [-1.93, 1.54, 0.69], "O56": [0.5, -0.26, 2.66], "O122": [0.63, -0.4, -2.63], "O52": [1.07, 2.26, 1.17], "O64": [2.55, -0.73, 0.81], "O60": [-1.22, -2.27, 1.09], "O109": [-1.59, 1.42, -2.08], "O93": [1.68, 2.05, -1.56], "O91": [-0.7, -2.67, -1.53], "Hf28": [2.23, 0.88, 2.15], "O75": [-3.18, -0.68, 0.55], "O72": [1.34, -2.99, 0.56], "O113": [-2.67, -0.92, -1.98], "O110": [2.9, -0.87, -1.75], "Zr15": [-3.37, 0.88, -0.9], "Hf20": [-2.62, -2.43, -0.44], "Zr4": [-1.19, -0.16, -3.48], "O87": [-0.69, -2.54, -2.84], "O112": [1.77, -3.11, -1.89], "Hf18": [1.93, -4.75, -0.59], "Zr2": [3.14, -2.79, -3.22], "O208": [-0.36, -0.47, -5.3], "O143": [-1.73, 1.44, -4.85], "O200": [-2.9, -1.03, -4.48], "O102": [0.48, -5.36, -2.0], "O188": [1.38, -3.5, -4.69], "Hf9": [-0.35, -4.57, -3.94], "O248": [-2.08, -3.51, -4.54], "O123": [-1.89, -5.14, -2.7], "Si170": [-3.02, -2.44, -5.29], "Zr5": [-3.71, -4.65, -3.53], "O139": [1.36, 5.37, -4.41], "O230": [-0.82, -5.28, -5.73]}}, "change of HSE06's formation energy in a cell of twice the area, eV": 0.05, "higher_forms_without_the_electronic_search": {"HSE06": [{"eV_higher": 0.14, "net_spin_moment_mu_B": 1, "new_bonds_angstrom": {"Zr13–O262": 2.03, "Hf19–O262": 2.12, "Hf20–O87": 2.16, "Zr24–O262": 2.2, "O87–O91": 1.29}, "broken_bonds_angstrom": {"Zr13–O91": 3.16, "Hf19–O87": 4.26, "Zr24–O87": 3.57}}], "r²SCAN": [{"eV_higher": 0.16, "net_spin_moment_mu_B": 1, "new_bonds_angstrom": {"Zr13–O262": 2.04, "Hf19–O262": 2.12, "Hf20–O87": 2.15, "Zr24–O262": 2.2, "O87–O91": 1.32}, "broken_bonds_angstrom": {"Zr13–O91": 3.18, "Hf19–O87": 4.26, "Zr24–O87": 3.57}}]}}, {"charge": "0", "formation_energy_eV": {"HSE06": 1.29, "HISS": 1.24, "r²SCAN": 1.12}, "in_HSE06": {"net_spin_moment_mu_B": 0, "atoms": [{"atom": "O262", "bonds_angstrom": {"Zr13": 2.028, "Hf19": 2.101, "Zr24": 2.188}, "bond_angles_degrees": [105.2, 126.9, 127.9], "iao_charge": -0.79}, {"atom": "Zr13", "bonds_angstrom": {"O262": 2.028, "O110": 2.044, "O72": 2.098, "O87": 2.102, "O64": 2.218, "O122": 2.219, "O112": 2.221}, "iao_charge": 1.58, "iao_charge_in_the_clean_stack": 1.6}, {"atom": "O91", "bonds_angstrom": {"O87": 1.419, "Hf20": 2.089, "Hf9": 2.284}, "bond_angles_degrees": [74.2, 117.4, 153.7], "iao_charge": -0.41, "iao_charge_in_the_clean_stack": -0.78}, {"atom": "Hf19", "bonds_angstrom": {"O114": 2.07, "O262": 2.101, "O93": 2.131, "O52": 2.144, "O76": 2.151, "O68": 2.191, "O109": 2.192}, "iao_charge": 1.53, "iao_charge_in_the_clean_stack": 1.53}, {"atom": "O87", "bonds_angstrom": {"O91": 1.419, "Zr13": 2.102, "Hf20": 2.182, "Zr4": 2.523}, "bond_angles_degrees": [67.1, 105.1, 111.6, 115.7, 119.3, 134.1], "iao_charge": -0.41, "iao_charge_in_the_clean_stack": -0.8}, {"atom": "Zr24", "bonds_angstrom": {"O56": 2.043, "O63": 2.093, "O68": 2.127, "O60": 2.153, "O262": 2.188, "O75": 2.244, "O71": 2.339}, "iao_charge": 1.63, "iao_charge_in_the_clean_stack": 1.62}], "new_bonds_angstrom": {"Zr4–O87": 2.52, "Zr13–O262": 2.03, "Hf19–O262": 2.1, "Hf20–O87": 2.18, "Zr24–O262": 2.19, "O87–O91": 1.42}, "broken_bonds_angstrom": {"Zr13–O91": 3.06, "Hf19–O87": 4.1, "Zr24–O87": 3.69}, "largest_move_of_a_host_atom_angstrom": {"within 5 Å": 2.41, "beyond": 0.28}, "localised_orbitals": [{"eV": 0.28, "spin": "both", "filling": 1.0, "share_on_the_near_atoms": 0.28, "largest_shares": {"O91": 0.3, "O87": 0.21, "O208": 0.1, "O248": 0.05}}], "included_correction_for_periodic_images_eV": 0.0, "near_atoms_angstrom": {"O262": [0.0, 0.0, 0.0], "Zr13": [1.21, -1.39, -0.84], "Hf19": [-0.22, 2.02, -0.54], "Zr24": [-1.33, -0.27, 1.72], "O68": [-1.95, 1.48, 0.69], "O87": [-0.71, -1.94, -1.52], "O56": [0.49, -0.31, 2.65], "O52": [1.07, 2.25, 1.15], "O64": [2.58, -0.76, 0.78], "O122": [0.72, -0.34, -2.73], "O109": [-1.61, 1.22, -2.04], "O60": [-1.25, -2.35, 1.14], "O93": [1.64, 2.06, -1.59], "Hf28": [2.2, 0.85, 2.11], "O75": [-3.14, -0.77, 0.5], "O72": [1.35, -3.01, 0.48], "Zr15": [-3.4, 0.77, -0.93], "O110": [2.96, -1.01, -1.83], "Hf20": [-2.55, -2.57, -0.53], "Zr4": [-1.18, -0.39, -3.46], "O91": [-1.01, -3.3, -1.74], "O76": [-0.88, 3.76, 0.53], "O71": [-1.65, 1.34, 3.38], "O114": [-0.55, 3.47, -1.99], "O112": [1.56, -3.2, -2.08], "O63": [-2.8, -0.93, 3.05], "Hf9": [-0.17, -4.28, -3.62]}}, "change of HSE06's formation energy in a cell of twice the area, eV": -0.02, "higher_forms_without_the_electronic_search": {"HSE06": [{"eV_higher": 0.05, "net_spin_moment_mu_B": 0, "new_bonds_angstrom": {"Zr4–O87": 2.29, "Hf9–O87": 2.2, "Zr13–O262": 2.04, "Hf19–O262": 2.13, "Zr24–O262": 2.16, "O87–O91": 1.43}, "broken_bonds_angstrom": {"Zr4–O248": 2.88, "Hf9–O91": 3.18, "Hf9–O112": 3.08, "Zr13–O87": 2.97, "Hf19–O87": 5.08, "Zr24–O87": 5.04}}], "r²SCAN": [{"eV_higher": 0.04, "net_spin_moment_mu_B": 0, "new_bonds_angstrom": {"Zr4–O87": 2.3, "Hf9–O87": 2.2, "Zr13–O262": 2.04, "Hf19–O262": 2.13, "Zr24–O262": 2.17, "O87–O91": 1.46}, "broken_bonds_angstrom": {"Zr4–O248": 2.87, "Hf9–O91": 3.19, "Hf9–O112": 3.08, "Zr13–O87": 2.99, "Hf19–O87": 5.1, "Zr24–O87": 5.07}}, {"eV_higher": 0.43, "net_spin_moment_mu_B": 0, "new_bonds_angstrom": {"Zr13–O262": 2.15, "Hf19–O262": 2.1, "Hf20–O87": 2.68, "O87–O262": 1.46}, "broken_bonds_angstrom": {"Hf19–O87": 2.95}}, {"eV_higher": 0.48, "net_spin_moment_mu_B": 0, "new_bonds_angstrom": {"Hf9–O87": 2.75, "Zr13–O262": 2.02, "Zr14–O91": 2.34, "Hf18–O91": 2.82, "Hf19–O262": 2.15, "Hf20–O87": 2.12, "Zr24–O262": 2.21, "Hf29–O91": 2.8, "O87–O91": 1.46}, "broken_bonds_angstrom": {"Hf9–O91": 3.13, "Zr13–O91": 2.93, "Hf19–O87": 4.79, "Zr24–O87": 4.15}}, {"eV_higher": 1.56, "net_spin_moment_mu_B": 2, "new_bonds_angstrom": {"Zr23–O90": 2.5, "Zr24–O262": 2.09, "Hf28–O262": 2.18, "Zr33–O262": 2.2, "Hf39–O56": 2.12}, "broken_bonds_angstrom": {"Zr24–O56": 3.63, "Hf28–O90": 3.11}}]}}, {"charge": "−1", "formation_energy_eV": {"HSE06": 4.34, "HISS": 4.97, "r²SCAN": 3.18}, "in_HSE06": {"net_spin_moment_mu_B": 1, "atoms": [{"atom": "O262", "bonds_angstrom": {"Zr24": 1.995, "Zr33": 2.159, "Hf28": 2.167}, "bond_angles_degrees": [96.7, 124.4, 129.1], "iao_charge": -0.78}, {"atom": "O90", "bonds_angstrom": {"Zr32": 2.13, "Hf39": 2.138, "Zr23": 2.478}, "bond_angles_degrees": [103.5, 125.1, 130.6], "iao_charge": -0.55, "iao_charge_in_the_clean_stack": -0.8}, {"atom": "O56", "bonds_angstrom": {"Hf39": 2.068, "Hf28": 2.104, "Zr33": 2.225}, "bond_angles_degrees": [96.5, 106.3, 134.0], "iao_charge": -0.67, "iao_charge_in_the_clean_stack": -0.8}, {"atom": "Zr24", "bonds_angstrom": {"O262": 1.995, "O63": 2.082, "O60": 2.141, "O68": 2.142, "O87": 2.211, "O75": 2.228, "O71": 2.373}, "iao_charge": 1.59, "iao_charge_in_the_clean_stack": 1.62}, {"atom": "Hf28", "bonds_angstrom": {"O52": 2.032, "O64": 2.051, "O56": 2.104, "O66": 2.132, "O262": 2.167, "O80": 2.29, "O74": 2.326}, "iao_charge": 1.53, "iao_charge_in_the_clean_stack": 1.54}, {"atom": "Hf39", "bonds_angstrom": {"O56": 2.068, "O128": 2.084, "O71": 2.135, "O90": 2.138, "O97": 2.139, "O105": 2.206, "O119": 2.217}, "iao_charge": 1.53, "iao_charge_in_the_clean_stack": 1.57}, {"atom": "O70", "bonds_angstrom": {"Hf30": 2.003, "Zr23": 2.031, "Zr34": 2.101}, "bond_angles_degrees": [112.8, 114.7, 119.0], "iao_charge": -0.73, "iao_charge_in_the_clean_stack": -0.79}], "new_bonds_angstrom": {"Zr23–O90": 2.48, "Zr24–O262": 2.0, "Hf28–O262": 2.17, "Zr33–O262": 2.16, "Hf39–O56": 2.07}, "broken_bonds_angstrom": {"Zr24–O56": 3.82, "Hf28–O90": 2.89, "Hf39–O70": 2.91}, "largest_move_of_a_host_atom_angstrom": {"within 5 Å": 2.05, "beyond": 0.22}, "hirshfeld_spins": {"O90": 0.6, "O56": 0.27}, "hyperfine_couplings_MHz": [{"atom": "O90", "isotope": "O-17", "isotropic": -62.0, "principal_values": [-272.6, 42.9, 43.7]}, {"atom": "O56", "isotope": "O-17", "isotropic": -92.9, "principal_values": [-191.4, -44.0, -43.5]}, {"atom": "Zr33", "isotope": "Zr-91", "isotropic": -16.5, "principal_values": [-28.1, -10.9, -10.6]}, {"atom": "O94", "isotope": "O-17", "isotropic": -10.9, "principal_values": [-27.2, -2.8, -2.7]}], "localised_orbitals": [{"eV": 3.4, "spin": "down", "filling": 0.0, "share_on_the_near_atoms": 0.32, "largest_shares": {"O90": 0.51, "O56": 0.24}}], "included_correction_for_periodic_images_eV": -0.01, "near_atoms_angstrom": {"O87": [-0.15, -0.12, -0.17], "Hf19": [-0.22, 1.96, -0.6], "Zr13": [0.95, -1.61, -0.96], "Zr24": [-1.35, -0.33, 1.68], "O68": [-1.96, 1.44, 0.64], "O262": [0.49, -0.65, 2.38], "O52": [1.02, 2.1, 1.19], "O64": [2.58, -0.81, 0.73], "O122": [0.61, -0.49, -2.81], "O60": [-1.26, -2.39, 1.12], "O109": [-1.63, 1.27, -2.12], "O93": [1.64, 1.97, -1.58], "Hf28": [2.17, 0.68, 2.07], "O75": [-3.13, -0.82, 0.45], "O72": [1.38, -3.11, 0.45], "Zr15": [-3.4, 0.75, -0.95], "O71": [-1.58, 1.32, 3.37], "O74": [3.67, 1.47, 0.47], "O63": [-2.82, -0.92, 3.02], "Hf30": [-2.31, 3.04, 2.03], "O56": [1.44, 0.81, 4.04], "O80": [3.0, -1.04, 3.34], "Zr23": [0.96, 4.18, 1.79], "Zr33": [1.1, -1.37, 4.33], "O70": [-0.69, 3.82, 2.91], "O90": [1.34, 2.82, 3.83], "O66": [3.86, 1.43, 3.14], "Hf39": [-0.17, 1.77, 4.91], "O97": [-0.19, -0.27, 5.57], "Zr32": [3.36, 3.26, 4.35], "O119": [-2.02, 1.44, 6.09], "O105": [-0.86, 3.73, 5.65], "Zr34": [-1.16, 5.33, 4.29], "O128": [1.05, 2.21, 6.54]}}, "change of HSE06's formation energy in a cell of twice the area, eV": -0.02, "higher_forms_without_the_electronic_search": {"HSE06": [{"eV_higher": 0.09, "net_spin_moment_mu_B": 1, "new_bonds_angstrom": {"Zr4–O87": 2.25, "Zr13–O262": 2.05, "Zr14–O91": 2.43, "Hf19–O262": 2.06, "Hf20–O87": 2.08, "Zr24–O262": 2.18}, "broken_bonds_angstrom": {"Hf10–O150": 3.13, "Zr13–O91": 3.29, "Hf19–O87": 3.9, "Zr24–O87": 3.57}}], "r²SCAN": [{"eV_higher": 0.04, "net_spin_moment_mu_B": 1, "new_bonds_angstrom": {"Zr4–O87": 2.28, "Zr13–O262": 2.05, "Zr14–O91": 2.39, "Hf19–O262": 2.06, "Hf20–O87": 2.07, "Zr24–O262": 2.18}, "broken_bonds_angstrom": {"Hf10–O150": 3.15, "Zr13–O91": 3.33, "Hf19–O87": 3.9, "Zr24–O87": 3.56}}, {"eV_higher": 0.07, "net_spin_moment_mu_B": 1, "new_bonds_angstrom": {"Zr13–O262": 2.35, "Zr24–O262": 2.07, "Zr25–O60": 2.33, "Hf29–O262": 2.1}, "broken_bonds_angstrom": {"Zr24–O60": 3.11}}, {"eV_higher": 0.27, "net_spin_moment_mu_B": 1, "new_bonds_angstrom": {"Zr24–O262": 2.12, "Hf29–O262": 2.28, "Zr33–O262": 2.18, "Hf39–O56": 2.46}}, {"eV_higher": 0.32, "net_spin_moment_mu_B": 1, "new_bonds_angstrom": {"Zr12–O52": 2.42, "Hf19–O262": 2.09, "Zr24–O262": 2.28, "Hf28–O262": 2.06}, "broken_bonds_angstrom": {"Hf19–O52": 2.94}}]}}, {"charge": "−2", "formation_energy_eV": {"HSE06": 6.11, "HISS": 7.27, "r²SCAN": 4.28}, "in_HSE06": {"net_spin_moment_mu_B": 0, "atoms": [{"atom": "O262", "bonds_angstrom": {"Zr24": 1.99, "Hf28": 2.113, "Zr33": 2.194}, "bond_angles_degrees": [95.8, 126.2, 130.1], "iao_charge": -0.78}, {"atom": "Zr24", "bonds_angstrom": {"O262": 1.99, "O63": 2.081, "O68": 2.14, "O60": 2.151, "O87": 2.21, "O75": 2.218, "O71": 2.342}, "iao_charge": 1.58, "iao_charge_in_the_clean_stack": 1.62}, {"atom": "O56", "bonds_angstrom": {"Zr33": 2.065, "Hf39": 2.067, "Hf28": 2.092, "Hf37": 2.792}, "bond_angles_degrees": [88.1, 88.1, 100.5, 110.5, 115.1, 145.5], "iao_charge": -0.74, "iao_charge_in_the_clean_stack": -0.8}, {"atom": "Hf39", "bonds_angstrom": {"O56": 2.067, "O128": 2.068, "O71": 2.152, "O97": 2.166, "O90": 2.171, "O105": 2.265, "O119": 2.339}, "iao_charge": 1.56, "iao_charge_in_the_clean_stack": 1.57}, {"atom": "O70", "bonds_angstrom": {"Hf30": 1.99, "Zr23": 2.025, "Zr34": 2.086}, "bond_angles_degrees": [113.6, 116.5, 119.9], "iao_charge": -0.72, "iao_charge_in_the_clean_stack": -0.79}], "new_bonds_angstrom": {"Zr23–O90": 2.22, "Zr24–O262": 1.99, "Hf28–O262": 2.11, "Zr33–O262": 2.19, "Hf37–O56": 2.79, "Hf39–O56": 2.07}, "broken_bonds_angstrom": {"Zr24–O56": 3.99, "Hf39–O70": 2.93}, "largest_move_of_a_host_atom_angstrom": {"within 5 Å": 2.13, "beyond": 0.22}, "included_correction_for_periodic_images_eV": -0.01, "near_atoms_angstrom": {"O87": [-0.19, -0.14, -0.19], "Hf19": [-0.23, 1.95, -0.62], "Zr13": [0.94, -1.6, -0.94], "Zr24": [-1.36, -0.31, 1.68], "O68": [-1.98, 1.44, 0.62], "O262": [0.46, -0.59, 2.42], "O52": [1.02, 2.06, 1.08], "O64": [2.57, -0.75, 0.77], "O122": [0.6, -0.47, -2.81], "O60": [-1.25, -2.39, 1.12], "O109": [-1.65, 1.27, -2.13], "O93": [1.62, 2.0, -1.63], "Hf28": [2.1, 0.73, 2.22], "O75": [-3.14, -0.82, 0.45], "O72": [1.38, -3.09, 0.46], "Zr15": [-3.41, 0.75, -0.94], "O71": [-1.56, 1.32, 3.35], "O63": [-2.82, -0.92, 3.04], "Hf30": [-2.33, 3.04, 2.02], "O56": [1.57, 0.57, 4.24], "Zr23": [0.98, 4.08, 1.82], "O90": [1.39, 2.73, 3.53], "Zr33": [1.1, -1.44, 4.34], "O70": [-0.72, 3.83, 2.89], "Hf39": [-0.04, 1.72, 4.82], "O97": [-0.23, -0.31, 5.54], "Hf37": [4.22, -0.13, 4.78], "O119": [-2.0, 1.43, 6.05], "O105": [-0.81, 3.7, 5.61], "Zr34": [-1.17, 5.3, 4.29], "O128": [1.09, 2.19, 6.49]}}, "change of HSE06's formation energy in a cell of twice the area, eV": -0.02, "higher_forms_without_the_electronic_search": {"HSE06": [{"eV_higher": 0.05, "net_spin_moment_mu_B": 0, "new_bonds_angstrom": {"Zr24–O262": 2.03, "Zr25–O60": 2.21, "Hf29–O262": 2.09, "Zr33–O262": 2.17, "Hf39–O56": 2.22}, "broken_bonds_angstrom": {"Hf9–O91": 3.22, "Zr24–O60": 3.11, "Zr33–O118": 3.02}}], "r²SCAN": [{"eV_higher": 0.03, "net_spin_moment_mu_B": 0, "new_bonds_angstrom": {"Zr13–O60": 2.21, "Hf20–O262": 2.06, "Zr25–O262": 2.13, "Hf29–O262": 2.05, "Hf39–O56": 2.7}, "broken_bonds_angstrom": {"Hf9–O91": 2.85, "Hf20–O60": 3.06}}, {"eV_higher": 0.09, "net_spin_moment_mu_B": 0, "new_bonds_angstrom": {"Zr22–O262": 2.77, "Zr24–O262": 2.09, "Hf29–O262": 2.11, "Zr33–O262": 2.12, "Hf39–O56": 2.2}}, {"eV_higher": 0.16, "net_spin_moment_mu_B": 0, "new_bonds_angstrom": {"Zr13–O262": 2.14, "Hf19–O262": 2.08, "Hf20–O87": 2.1, "Hf28–O262": 2.21}, "broken_bonds_angstrom": {"Zr13–O64": 2.93, "Hf19–O87": 3.09}}, {"eV_higher": 0.24, "net_spin_moment_mu_B": 0, "new_bonds_angstrom": {"Zr12–O52": 2.21, "Hf19–O262": 2.12, "Zr24–O262": 2.07, "Hf28–O262": 2.08, "Hf30–O262": 2.8}}, {"eV_higher": 0.33, "net_spin_moment_mu_B": 0, "new_bonds_angstrom": {"Zr4–O87": 2.16, "Zr13–O262": 2.06, "Zr14–O91": 2.13, "Hf19–O262": 2.07, "Hf20–O87": 2.04, "Zr24–O262": 2.17}, "broken_bonds_angstrom": {"Hf10–O150": 3.23, "Zr13–O91": 3.31, "Hf19–O87": 3.81, "Zr24–O87": 3.52}}]}}], "charges_tried_and_not_held": {"HSE06": {"+2": "the charge or a change of bonds went elsewhere in the stack"}, "r²SCAN": {"+2": "the charge or a change of bonds went elsewhere in the stack"}}, "agreement_of_the_functionals": {"formation_energies_of_one_sign": "3 of 4"}, "run_times": ["r²SCAN relaxation in our DFT code, 31 runs (261 to 262 atoms): 117 to 1,234 s each on 16 vCPUs (AMD EPYC, Intel Xeon, Intel Xeon 6975P-C).", "search of the defect's forms with the learned potential PET-MAD, 2 runs (262 atoms): 291 to 725 s each on 16 vCPUs (AMD EPYC).", "r²SCAN single point with a search for lower states in our DFT code (261 atoms): 239 s on 16 vCPUs (AMD EPYC).", "r²SCAN rough single points on the proposed forms in our DFT code, 8 runs (262 atoms): 162 to 412 s each on 16 vCPUs (AMD EPYC, Intel Xeon, Intel Xeon 6975P-C).", "relaxations with a learned potential, and not DFT, 8 runs (262 atoms): 9 to 23 s each on one shared H100.", "r²SCAN relaxation in our DFT code, 16 runs (261 to 262 atoms): 14 to 33 s each on one H100.", "r²SCAN single point with a search for lower states in our DFT code, 9 runs (262 atoms): 16 to 50 s each on one H100.", "HSE06 relaxation in our DFT code (261 atoms): 552 s on 16 vCPUs (AMD EPYC).", "HSE06 single point with a search for lower states in our DFT code (261 atoms): 51 s on one H200.", "HSE06 relaxation in our DFT code, 14 runs (262 to 523 atoms): 17 to 173 s each on one H100.", "HSE06 single point with a search for lower states in our DFT code, 8 runs (262 atoms): 53 to 342 s each on one H100.", "HISS single point with a search for lower states in our DFT code, 5 runs (261 to 262 atoms): 71 to 82 s each on one H100.", "TASK single point with a search for lower states in our DFT code, 4 runs (262 atoms): 16 to 19 s each on one H100.", "TASK single point with a search for lower states in our DFT code (261 atoms): 261 s on 16 vCPUs (AMD EPYC).", "HSE06 relaxation in our DFT code (522 atoms): 51 s on one H200."]}